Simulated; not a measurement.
{"formula": "Ca2Mg2GeSi", "space_group": "P4mm", "property": "effective masses", "method": {"name": "r²SCAN without spin–orbit coupling or phonons, as the bare bands' conductivity masses, averaged over each edge's carriers at 300 K", "program": "The DFT code and BoltzTraP2 26.3.1", "known_error": "In our tests against HSE06 with spin–orbit coupling, r²SCAN's mean masses were 8% off for the electrons of 12 semiconductors and 13% off for the holes of nine, which were mostly too light."}, "notes": ["A carrier's mass is the harmonic mean over directions.", "The distance to the next band is the least at one k-point, among the states within 0.1 eV of the edge.", "Spin–orbit coupling splits a degenerate valence top, and can make the holes' density-of-states mass lighter."], "caution": "Some of these results are doubtful; see the notes after them.", "values": {"electron_mass_mₑ": 0.4, "electron_masses_by_direction_mₑ": {"in the ab plane": 0.32, "along c": 0.8}, "electron_density_of_states_mass_mₑ": 0.64, "effective_density_of_conduction_states_at_300_K_per_cm3": 1.3e+19, "conduction_bottom_at": "Γ", "distance_to_the_next_conduction_band_eV": 0.09, "hole_mass_mₑ": 0.33, "hole_masses_by_direction_mₑ": {"in the ab plane": 0.22, "along c": 24}, "hole_density_of_states_mass_mₑ": 1.9, "effective_density_of_valence_states_at_300_K_per_cm3": 6.8e+19, "valence_top_at": "Z", "distance_to_the_next_valence_band_eV": 0.0}, "structure": {"cell": {"a": 4.391, "c": 7.295}, "sites": [["Ca", "1a", 0, 0, 0], ["Ca", "1b", 0.5, 0.5, 0.3086], ["Mg", "2c", 0.5, 0, 0.6554], ["Ge", "1a", 0, 0, 0.4214], ["Si", "1b", 0.5, 0.5, 0.8853]], "relaxed_in": "r²SCAN", "starting_structure": "a calculated one from the Open Quantum Materials Database"}, "ground_state": {"method": "r²SCAN", "program": "dft", "energy_above_hull_meV_per_atom": 24, "magnetic_order": "none"}, "notes_on_the_results": {"notes": ["Two bands meet at the valence top.", "HSE06 puts the valence top at Γ, so the holes' masses may differ from these.", "The remaining notes are on the crystal's structure and ground state.", "In r²SCAN, a gap as narrow as this crystal's is often half the real one, or less."]}, "run_times": {"this_property": ["r²SCAN single point with band energies, 5 runs (6 atoms, 150 k-points): from 6 s (bands at 1 k-point) to 25 s (bands at 249 k-points) on 4 vCPUs (AMD EPYC), summing to 70 s.", "r²SCAN single point with band energies, 2 runs (6 atoms, 150 k-points, bands at 320 k-points): 7 to 10 s each on 16 vCPUs (AMD EPYC).", "BoltzTraP2, band interpolation and Boltzmann transport (6 atoms, 5 bands, 698 irreducible k-points): 22 s on 4 vCPUs (AMD EPYC).", "Together these used 11 vCPU-minutes."]}}